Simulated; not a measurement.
{"formula": "GdCuOS", "space_group": "P4/nmm", "property": "Bader charges", "method": {"name": "r²SCAN, with Bader's analysis of the density", "program": "our DFT code", "known_error": "In our tests on over 100 crystals, our DFT code's and VASP's mean charges of an element differed by 0.01 e in the median, and by about 0.3 e at most, in perchlorates, where our DFT code's match a calculation with all the electrons."}, "notes": ["A Bader charge is not an oxidation state: in a salt it's usually smaller, and in an alloy it also counts how the atoms share the space.", "Our own script averages the atoms' charges, and gives any maximum of the density on a bond between two like atoms of a non-metal or metalloid to those atoms.", "The remaining notes are on the crystal's structure and ground state.", "The gap in r²SCAN is typically 20 to 30% too narrow, by our tests.", "r²SCAN can choose the wrong magnetic order, or give one to a crystal that really has none."], "values": {"mean_charges_e": {"Gd": 2.07, "Cu": 0.43, "O": -1.34, "S": -1.15}, "mean_basin_volumes_Å3": {"Gd": 15.1, "Cu": 12.4, "O": 12.0, "S": 22.3}}, "structure": {"origin_choice": 2, "cell": {"a": 3.843, "c": 8.378}, "sites": [["Gd", "2c", 0.25, 0.25, 0.3589], ["Cu", "2a", 0.75, 0.25, 0], ["O", "2b", 0.75, 0.25, 0.5], ["S", "2c", 0.25, 0.25, 0.8294]], "relaxed_in": "r²SCAN", "starting_structure": "a calculated one from the Open Quantum Materials Database"}, "ground_state": {"method": "r²SCAN", "program": "our DFT code", "energy_above_hull_meV_per_atom": 17, "magnetic_order": "antiferromagnetic"}, "run_times": {"this_property": ["Our DFT code, r²SCAN single point with Bader charges (8 atoms, 294 k-points, spin-polarised): 2.1 min on 4 vCPUs (Intel Xeon)."]}}